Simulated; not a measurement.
{"formula": "CaZn2Si2O7·H2O", "space_group": "Aea2", "property": "vacancy", "of": {"defect": "O vacancy", "site": ["O", "4a", 0, 0, 0.2684], "charge": 0}, "method": {"name": "r²SCAN supercell, relaxed in a fixed cell", "program": "dft", "known_error": "In 25 pure metals the vacancy's energy was 0.3 eV from the measured one on average and up to 1.1 eV off, and O's in twelve oxides 0.8 eV and up to 1.9; no alloy or metallic compound was checked, and of magnetic compounds only two oxides, whose O vacancies were 0.3 and 0.9 eV too high."}, "notes": ["It is in a supercell of 120 atoms that repeats every 10.6 Å.", "In the compound the chemical potential of O is at most its element's, and wherever it is lower, the vacancy costs less by as much.", "Only the neutral defect was calculated, though in a crystal with a gap a charged one may cost less.", "An element's sites are numbered in the order in which the structure lists them.", "The remaining notes are on the crystal's structure and ground state.", "The gap in r²SCAN is typically 20 to 30% too narrow, by our tests."], "values": {"formation_energy_with_its_atom_put_in_its_element_eV": 3.42, "the_same_with_no_atom_moved_eV": 6.47, "element_as": "O₂ molecules", "change_of_net_moment_muB": 0.0}, "structure": {"cell": {"a": 12.492, "b": 6.292, "c": 8.537}, "sites": [["Ca", "4a", 0, 0, 0], ["Zn", "8b", 0.2472, 0.2421, 0.3824], ["H", "8b", 0.0469, 0.421, 0.8392], ["Si", "8b", 0.1183, 0.0038, 0.6227], ["O", "4a", 0, 0, 0.2684], ["O", "4a", 0, 0, 0.7133], ["O", "8b", 0.122, 0.3014, 0.0042], ["O", "8b", 0.128, 0.2243, 0.5272], ["O", "8b", 0.2069, 0.4936, 0.2628]], "relaxed_in": "r²SCAN", "starting_structure": "a measured one from the Crystallography Open Database"}, "ground_state": {"method": "r²SCAN", "program": "dft", "energy_above_hull_meV_per_atom": 2, "magnetic_order": "none"}, "notes_on_the_results": {"notes": ["Of the sites that DFT relaxed, the cheapest is O1.", "Relaxing moves the nearest atoms: 2 H by 0.60 Å inwards. The distances that shorten by 0.4 Å or more, to under 3.6 Å, are 1 H–H from 1.54 to 0.75 Å, 2 Ca–H from 3.00 to 2.50 Å, 6 H–O from 3.84 to 3.36 Å and 2 H–O from 4.10 to 3.42 Å.", "The crystal's gap in r²SCAN is 4.28 eV, and the vacancy leaves no level deep in it, and no free electrons or holes. Its filled levels lie in the valence band or near it, so any electrons that it frees lie that low, which doesn't rule out a deep donor.", "A learned potential (PET-OMat) gave DFT its first guess, and found no other low minimum by pushing the atoms around this vacancy. From the undistorted crystal, DFT reached the same energy. Further sites were relaxed only with that potential, which puts O5, O3, O4 and O2 higher, though it can misrank them."]}, "run_times": {"this_property": ["The learned potential PET-OMat, relaxations of a supercell with a vacancy (119 atoms, 5 defect positions): 2.8 min on 16 vCPUs (Intel Xeon).", "r²SCAN relaxation in a fixed cell, 3 runs (8 k-points): from 24 s (120 atoms, 5 steps) to 40 s (119 atoms, 10 steps) on 16 vCPUs (AMD EPYC), summing to 92 s.", "r²SCAN single point, 6 runs (119 atoms): from 34 s to 56 s (both of those: 8 k-points, spin-polarised) on 16 vCPUs, summing to 4.1 min.", "r²SCAN single point, 2 runs (30 atoms): 11 s (32 k-points) and 26 s (64 k-points) on 4 vCPUs (AMD EPYC).", "Together these used 2.3 vCPU-hours.", "Its runs, timed or not, include those on the perfect crystal, but not any shared ones behind its element's energy."]}}